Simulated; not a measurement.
{"formula": "LaCo2Cu", "space_group": "R3m", "property": "Bader charges", "method": {"name": "r²SCAN, with Bader's analysis of the density", "program": "our DFT code", "known_error": "In our tests on over 100 crystals, our DFT code's and VASP's mean charges of an element differed by 0.01 e in the median, and by about 0.3 e at most, in perchlorates, where our DFT code's match a calculation with all the electrons."}, "notes": ["Sites are numbered by element in the order of the structure's list, and are given only where an element's atoms differ by 0.05 e or more.", "A Bader charge is not an oxidation state: in a salt it's usually smaller, and in an alloy it also counts how the atoms share the space.", "Our own script averages the atoms' charges, and gives any maximum of the density on a bond between two like atoms of a non-metal or metalloid to those atoms.", "Electrons between the atoms, as in an electride, count as an atom's unless the density has a maximum there.", "The remaining notes are on the crystal's structure and ground state.", "r²SCAN puts the magnetic metals Cr, Fe and Co too low in energy beside many of their compounds, so one that has been made can seem unstable, most of all where that element is among its competing phases.", "r²SCAN can give a metal moments that are too large, or that the real one lacks, and can choose the wrong order."], "values": {"mean_charges_e": {"La": 1.43, "Co": -0.43, "Cu": -0.56}, "charges_of_unlike_sites_e": {"Co1": -0.51, "Co2": -0.35}, "mean_basin_volumes_Å3": {"La": 23.2, "Co": 16.4, "Cu": 16.3}}, "structure": {"cell": {"a": 4.072, "c": 15.093}, "sites": [["La", "3a", 0, 0, 0], ["Co", "3a", 0, 0, 0.193], ["Co", "3a", 0, 0, 0.5116], ["Cu", "3a", 0, 0, 0.8035]], "relaxed_in": "r²SCAN", "starting_structure": "a calculated one from the Alexandria database"}, "ground_state": {"method": "r²SCAN", "program": "our DFT code", "energy_above_hull_meV_per_atom": 70, "magnetic_order": "antiferromagnetic"}, "run_times": {"this_property": ["Our DFT code, r²SCAN single point with Bader charges (8 atoms, 2,000 k-points, spin-polarised): 40 s on 16 vCPUs (AMD EPYC)."]}}